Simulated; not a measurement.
{"formula": "C16H17ClO2Sn", "space_group": "Cc", "property": "effective masses", "method": {"name": "r²SCAN+rVV10 without spin–orbit coupling or phonons, as the bare bands' conductivity masses, averaged over each edge's carriers at 300 K", "program": "The DFT code and BoltzTraP2 26.3.1"}, "notes": ["A carrier's mass is the harmonic mean over directions.", "The distance to the next band is the least at one k-point, among the states within 0.1 eV of the edge.", "A density-of-states mass gives the effective density of states at 300 K, and can lie under the conductivity mass where a band isn't parabolic.", "Coordinates of k are in the reciprocal axes of the conventional cell.", "The remaining notes are on the crystal's structure and ground state.", "The gap in r²SCAN+rVV10 is typically 20 to 30% too narrow, by our tests."], "caution": "Some of these results are doubtful; see the notes after them.", "structure": {"cell": {"a": 11.899, "b": 12.24, "c": 10.725, "beta": 94.64}, "sites": [["Sn", "4a", 0.0041, 0.0581, -0.0009], ["H", "4a", -0.0244, 0.2138, 0.5441], ["H", "4a", 0.0021, 0.4353, 0.3574], ["H", "4a", 0.0522, 0.3429, 0.9168], ["H", "4a", 0.0894, 0.4825, 0.0835], ["H", "4a", 0.1446, 0.1052, 0.4553], ["H", "4a", 0.1617, 0.1489, 0.2262], ["H", "4a", 0.1602, 0.3043, 0.3731], ["H", "4a", 0.2012, 0.0213, 0.5781], ["H", "4a", 0.1988, 0.0375, 0.7989], ["H", "4a", 0.1992, 0.2973, 0.7762], ["H", "4a", 0.2601, 0.118, 0.9226], ["H", "4a", 0.2735, 0.4259, 0.6088], ["H", "4a", 0.3184, 0.0106, 0.3916], ["H", "4a", 0.3494, 0.0835, 0.6874], ["H", "4a", 0.3526, 0.2342, 0.536], ["H", "4a", 0.3419, 0.3109, 0.0988], ["H", "4a", 0.3849, 0.3884, 0.8012], ["C", "4a", 0.0062, 0.1948, 0.1218], ["C", "4a", 0.0031, 0.3683, 0.2915], ["C", "4a", 0.0926, 0.2071, 0.2169], ["C", "4a", 0.0916, 0.2938, 0.3009], ["C", "4a", 0.1326, 0.3843, 0.9279], ["C", "4a", 0.1628, 0.0205, 0.482], ["C", "4a", 0.1536, 0.4626, 0.0209], ["C", "4a", 0.2156, 0.3589, 0.8484], ["C", "4a", 0.239, 0.0343, 0.8939], ["C", "4a", 0.2576, 0.4851, 0.5342], ["C", "4a", 0.32, 0.4108, 0.862], ["C", "4a", 0.3418, 0.4893, 0.9553], ["C", "4a", 0.4175, 0.1424, 0.696], ["C", "4a", 0.4194, 0.228, 0.6111], ["C", "4a", 0.4277, 0.2839, 0.1264], ["C", "4a", 0.478, 0.3618, 0.2261], ["O", "4a", 0.0042, 0.0446, 0.6919], ["O", "4a", 0.4876, 0.3294, 0.3385], ["Cl", "4a", 0.42, 0.1447, 0.1745]], "relaxed_in": "r²SCAN+rVV10", "starting_structure": "a measured one from the Crystallography Open Database"}, "values": {"electron_mass_mₑ": 7.3, "electron_masses_by_direction_mₑ": {"at 8° from the normal to the ab plane": 6.4, "along b": 6.5, "at 8° from a": 10}, "electron_density_of_states_mass_mₑ": 7.2, "effective_density_of_conduction_states_at_300_K_per_cm3": 4.8e+20, "conduction_bottom_at": "near k = (0, 0.8, 0)", "distance_to_the_next_conduction_band_eV": 0.0, "hole_mass_mₑ": 18, "hole_masses_by_direction_mₑ": {"at 8° from c": 9.4, "along b": 26, "at 8° from the normal to the bc plane": 46}, "hole_density_of_states_mass_mₑ": 11, "effective_density_of_valence_states_at_300_K_per_cm3": 9e+20, "valence_top_at": "Γ", "distance_to_the_next_valence_band_eV": 0.0}, "ground_state": {"method": "r²SCAN+rVV10", "program": "dft", "energy_above_hull_meV_per_atom": 209, "magnetic_order": "none"}, "notes_on_the_results": {"notes": ["HSE06 puts the conduction bottom at zone-boundary point k = (0, 1, 0), so the electrons' masses may differ from these.", "The remaining notes are on the crystal's structure and ground state.", "Its volume ends 8% smaller than in the measured structure from which it began. The calculation leaves out thermal and zero-point expansion."], "on_the_method": {"known_error": "We have no test on bands as narrow as its electrons' and holes', whose masses depend strongly on the functional, and whose real carriers often hop as small polarons."}}, "run_times": {"this_property": ["r²SCAN+rVV10 single point with band energies, 6 runs (74 atoms, 18 k-points): from 14 s (bands at 1 k-point) to 4.2 min (bands at 320 k-points) on 16 vCPUs (AMD EPYC), summing to 11 min.", "BoltzTraP2, band interpolation and Boltzmann transport (74 atoms, 18 bands, 204 irreducible k-points): 4 s on 4 vCPUs (AMD EPYC).", "Together these used 3.0 vCPU-hours."]}}